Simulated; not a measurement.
{"formula": "C16H11N5S2", "space_group": "P-1", "property": "orbital make-up of the electronic states", "method": {"name": "r²SCAN+rVV10, with Löwdin's projections of the states", "program": "our DFT code", "known_error": "In our tests on 61 crystals, our DFT code and VASP agreed within 0.05 eV on a centre and 1 point on a share nine times in ten, but another choice of orbitals often changes a share by 10 to 60% of itself, and typically moves a centre by 0.1 eV, or by 0.3 for an early metal's d and 0.7 for a metal's p."}, "notes": ["Our DFT code projects the states on free atoms' orbitals, made orthogonal by Löwdin's method, and our own script averages over energy, so counts and shares are approximate.", "A shell's centre is the mean energy of the middle 80% of its filled states, over all its element's atoms, and its marks are the means around their 10% and 90% points. Its count includes its share of the bonds, so a formally empty shell has one too.", "Energies are from the valence-band top, and states are counted down to −12 eV. A shell may have gaps between its marks, so its centre is a mean and needn't be a level. Weight in a distant band can pull a mark far out, and the centre too.", "The shares of the highest filled and the lowest empty state are means over any states that are degenerate with them. Those within 0.3 eV can differ, since a flatter band nearby can outweigh that state.", "The rest of the states lies in shells that aren't named, such as most elements' outer s, or in no orbital, as between the atoms.", "The remaining notes are on the crystal's structure and ground state.", "In a crystal of molecules, the gap in r²SCAN+rVV10 was typically 35 to 45% narrower than by G₀W₀ in our tests."], "caution": "Some of these results are doubtful; see the notes after them.", "structure": {"cell": {"a": 8.628, "b": 8.414, "c": 10.325, "alpha": 78.76, "beta": 75.09, "gamma": 86.39}, "sites": [["C", "2i", -0.0055, 0.2078, 0.0656], ["C", "2i", 0.0155, 0.2616, 0.8307], ["C", "2i", 0.091, 0.3076, 0.5816], ["C", "2i", 0.0973, 0.8513, 0.6759], ["C", "2i", 0.1071, 0.7636, 0.8027], ["C", "2i", 0.1953, 0.8151, 0.554], ["C", "2i", 0.1987, 0.2214, 0.645], ["C", "2i", 0.2264, 0.6418, 0.8033], ["C", "2i", 0.2429, 0.1069, 0.1396], ["C", "2i", 0.2561, 0.2247, 0.2143], ["C", "2i", 0.3047, 0.6876, 0.554], ["C", "2i", 0.3204, 0.6015, 0.6805], ["C", "2i", 0.3451, 0.9717, 0.1404], ["C", "2i", 0.3689, 0.2053, 0.2907], ["C", "2i", 0.4598, 0.9549, 0.2153], ["C", "2i", 0.4719, 0.0712, 0.291], ["H", "2i", 0.0123, 0.9511, 0.671], ["H", "2i", 0.0987, 0.3397, 0.4739], ["H", "2i", 0.1847, 0.8884, 0.4579], ["H", "2i", 0.1848, 0.1055, 0.9573], ["H", "2i", 0.1798, 0.3317, 0.2115], ["H", "2i", 0.3122, 0.1747, 0.5923], ["H", "2i", 0.3355, 0.8808, 0.0813], ["H", "2i", 0.3792, 0.655, 0.4608], ["H", "2i", 0.3784, 0.2983, 0.3475], ["H", "2i", 0.4382, 0.9409, 0.651], ["H", "2i", 0.5388, 0.8497, 0.2139], ["N", "2i", 0.065, 0.7338, 0.0395], ["N", "2i", 0.1356, 0.1251, 0.0546], ["N", "2i", 0.1561, 0.1938, 0.784], ["N", "2i", 0.4294, 0.4269, 0.8238], ["N", "2i", 0.4306, 0.4788, 0.6992], ["S", "2i", 0.0731, 0.6414, 0.2993], ["S", "2i", 0.291, 0.5242, 0.9337]], "relaxed_in": "r²SCAN+rVV10", "starting_structure": "a measured one from the Crystallography Open Database"}, "values": {"filled_shells": {"C 2p": {"electrons_per_atom": 2.7, "centre_eV": -5.18, "lower_mark_eV": -9.8, "upper_mark_eV": -1.3}, "H 1s": {"electrons_per_atom": 0.7, "centre_eV": -6.27, "lower_mark_eV": -10.1, "upper_mark_eV": -3.5}, "N 2p": {"electrons_per_atom": 3.5, "centre_eV": -4.51, "lower_mark_eV": -9.8, "upper_mark_eV": -1.0}, "S 3p": {"electrons_per_atom": 3.7, "centre_eV": -3.78, "lower_mark_eV": -8.2, "upper_mark_eV": -1.1}}, "shares_within_0.3_eV_of_the_valence_band_top_percent": {"C 2p": 52, "N 2p": 37, "S 3p": 9, "the rest": 2}, "shares_within_0.3_eV_of_the_conduction_band_bottom_percent": {"C 2p": 61, "N 2p": 30, "S 3p": 5, "the rest": 4}, "shares_of_the_highest_filled_state_percent": {"C 2p": 51, "N 2p": 36, "S 3p": 11, "the rest": 2}, "shares_of_the_lowest_empty_state_percent": {"C 2p": 66, "N 2p": 25, "S 3p": 4, "H 1s": 1, "the rest": 4}}, "ground_state": {"method": "r²SCAN+rVV10", "program": "our DFT code", "energy_above_hull_meV_per_atom": 253, "magnetic_order": "none"}, "notes_on_the_results": {"notes": ["What a shell has below the lowest energy that is counted, as in the 2s bands of N, O and F, is left out, so its count can be short. That limit may run through a band here, so the marks and centres of H 1s may depend on it.", "The remaining notes are on the crystal's structure and ground state.", "Its volume ends 7% smaller than in the measured structure from which it began. The calculation leaves out thermal and zero-point expansion."]}, "run_times": {"this_property": ["Our DFT code, r²SCAN+rVV10 single point with density of states (68 atoms, 3×3×3 k-mesh, 294-point k-mesh for the density of states): 6.4 min on 16 vCPUs (Intel Xeon)."]}}